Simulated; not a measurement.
{"formula": "PdPt2Zn3", "space_group": "P4/mmm", "property": "electric field gradients and quadrupole couplings", "method": {"name": "r²SCAN", "program": "our DFT code", "known_error": "These runs use's own PAW data, which differ from the ground state's."}, "notes": ["The gradients are for atoms at rest. Vzz is the tensor's principal value of largest size. A coupling is the size of eQVzz/h, for the isotope's tabulated quadrupole moment Q (Stone, IAEA, INDC(NDS)-0833, 2021). A site's number counts its element's sites in the structure's order.", "Spin–orbit coupling is left out, which can move the gradients at and beside Pt. In our tests it moved some heavy elements' by next to nothing, and Bi's in Bi₂Se₃ by over half.", "We haven't compared a gradient at Pt with measurement, so the known error doesn't cover it."], "caution": "Some of these results are doubtful; see the notes after them.", "values": {"sites": {"Pd": {"Vzz_1e21_V_per_m2": 6.61, "asymmetry": 0.0, "isotope": "105Pd", "quadrupole_coupling_size_MHz": 105, "highest_NQR_line_MHz": 31.6}, "Pt": {"Vzz_1e21_V_per_m2": 16.9, "asymmetry": 0.0, "Vzz_axis": "along c"}, "Zn1": {"Vzz_1e21_V_per_m2": -2.08, "asymmetry": 0.0, "isotope": "67Zn", "quadrupole_coupling_size_MHz": 6.13, "highest_NQR_line_MHz": 1.84}, "Zn2": {"Vzz_1e21_V_per_m2": -2.12, "asymmetry": 0.0, "isotope": "67Zn", "quadrupole_coupling_size_MHz": 6.25, "highest_NQR_line_MHz": 1.87}}}, "structure": {"cell": {"a": 2.868, "c": 10.259}, "sites": [["Pd", "1a", 0, 0, 0], ["Pt", "2g", 0, 0, 0.3313], ["Zn", "1d", 0.5, 0.5, 0.5], ["Zn", "2h", 0.5, 0.5, 0.1649]], "relaxed_in": "r²SCAN", "starting_structure": "a calculated one from the Alexandria database"}, "ground_state": {"method": "r²SCAN", "program": "our DFT code", "energy_above_hull_meV_per_atom": 5, "magnetic_order": "none"}, "notes_on_the_results": {"notes": ["By Löwdin's projections in our DFT code, Pt's d orbitals hold 9.32 electrons, and dxy + dx²−y² − (dxz + dyz)/2 − dz² is −0.06, with z along the axis of Vzz. These counts move charge from anions to cations, so they compare only between sites with like neighbours, and to about 0.03 electron. A positive imbalance makes Vzz more positive, but uneven p orbitals, which aren't counted, often outweigh it.", "The gradient at Pd and Pt is what is left of large parts that cancel. In our repeats of gradients over 0.3 × 10²¹ V/m² that passed our other checks, our DFT code's and VASP's sizes differed by over a quarter at 3 of 36 sites of Pd.", "At Pd, Zn1 and Zn2, a coarser mesh of k-points may change the gradient by up to a quarter, or by 0.04 × 10²¹ V/m² where it is small."]}, "run_times": {"this_property": ["Our DFT code, r²SCAN single point with electric field gradients (6 atoms, 4,704 k-points): 1.7 min on 4 vCPUs (Intel Xeon).", "Our DFT code, r²SCAN single point with electric field gradients on a coarser k-mesh as a check (6 atoms, 2,312 k-points): 36 s on 4 vCPUs (Intel Xeon).", "Our DFT code, r²SCAN single point (6 atoms, 1,014 k-points): 18 s on 4 vCPUs (AMD EPYC).", "Together these used 11 vCPU-minutes."]}}